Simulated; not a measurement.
{"formula": "CaLaFeMoO6", "space_group": "Pc", "property": "electronic permittivity and Born charges", "method": {"name": "HSE06 perturbation theory, with the ions held, on the structure from r²SCAN+U (U = 2.5 eV on Fe and 2.7 eV on Mo), in its magnetic order", "program": "dft", "known_error": "In our tests of HSE06 on 15 magnetic insulators, beside four in which it gave no value or didn't finish, the electronic permittivity was typically 6% from the measured one, and no crystal's mean error was much over 10%, except in two compounds of Eu, whose values were 20 and 51% too high, but no tested crystal had a moment on a 4d or 5d metal."}, "notes": ["The indices and the reflectance, at normal incidence, hold well below the gap and above the vibrations, and the polarisability is by Clausius and Mossotti's relation. A single permittivity is a mean over directions, and the single index and the reflectance follow from the mean electronic permittivity. The principal indices are listed lowest first, and the birefringence is their spread.", "Tensors have x along a and y in the plane of a and b, and a Born tensor is that of the atom at its site's listed position, with a row for each direction of the field. An element's sites are numbered in the structure's order.", "The structure's stability wasn't tested in HSE06.", "The remaining notes are on the crystal's structure and ground state.", "The gap in r²SCAN+U may be too narrow, but a U on Mo or W can also open a gap in a crystal that is really a metal.", "r²SCAN+U can choose the wrong magnetic order, or give one to a crystal that really has none."], "caution": "Some of these results are doubtful; see the notes after them.", "values": {"electronic_permittivity": 6.64, "refractive_index": 2.58, "principal_refractive_indices": [2.507, 2.55, 2.67], "birefringence": 0.163, "reflectance_below_the_gap": 0.194, "electronic_polarisability_Å3_per_formula_unit": 19.0, "electronic_permittivity_tensor": [[6.29, 0, 0.04], [0, 6.5, 0], [0.04, 0, 7.13]], "born_charges_e": [{"site": "Ca", "mean": 2.48, "tensor": [[2.49, 0.01, 0.04], [0.22, 2.52, 0.09], [-0.04, 0.11, 2.44]]}, {"site": "La", "mean": 4.28, "tensor": [[4.36, 0.08, 0.09], [0.54, 4.27, 0.1], [-0.07, 0.22, 4.23]]}, {"site": "Fe", "mean": 5.07, "tensor": [[4.85, 0.74, -0.7], [-0.2, 5.19, -0.13], [0.68, 0.02, 5.17]]}, {"site": "Mo", "mean": 4.67, "tensor": [[4.01, 1.14, -0.09], [1.07, 4.79, 0.26], [0, -0.01, 5.2]]}, {"site": "O1", "mean": -2.7, "tensor": [[-2.98, 1.12, -0.01], [0.77, -3.23, -0.47], [-0.4, -0.29, -1.9]]}, {"site": "O2", "mean": -2.58, "tensor": [[-2.89, 1.1, 0.39], [0.79, -2.94, -0.02], [0.01, 0.2, -1.92]]}, {"site": "O3", "mean": -2.89, "tensor": [[-2.81, 1.22, 0.05], [1.22, -3.58, 0.51], [0.04, 0.53, -2.29]]}, {"site": "O4", "mean": -2.75, "tensor": [[-1.78, -0.06, 0.27], [-0.01, -2.09, -0.09], [0.01, 0.21, -4.38]]}, {"site": "O5", "mean": -2.81, "tensor": [[-2.39, -0.06, 0.24], [-0.03, -1.69, -0.01], [0.02, 0.09, -4.34]]}, {"site": "O6", "mean": -2.77, "tensor": [[-2.86, 1.16, -0.3], [1.17, -3.24, 0.02], [-0.26, 0.09, -2.2]]}]}, "structure": {"cell": {"a": 5.534, "b": 5.641, "c": 9.513, "beta": 124.9}, "sites": [["Ca", "2a", 0, 0.2004, 0], ["La", "2a", 0.4712, 0.2892, 0.4962], ["Fe", "2a", 0.2345, 0.2504, 0.7492], ["Mo", "2a", 0.7338, 0.2493, 0.2478], ["O", "2a", 0.0776, 0.0343, 0.2958], ["O", "2a", 0.3837, 0.4596, 0.1993], ["O", "2a", 0.4875, 0.0373, 0.7067], ["O", "2a", 0.578, 0.2699, 1.0005], ["O", "2a", 0.9038, 0.2242, 0.498], ["O", "2a", 0.9796, 0.4588, 0.7949]], "relaxed_in": "r²SCAN+U (U = 2.5 eV on Fe and 2.7 eV on Mo)", "starting_structure": "a calculated one from the Materials Project"}, "ground_state": {"method": "r²SCAN+U", "program": "dft", "energy_above_hull_meV_per_atom": 17, "magnetic_order": "ferrimagnetic"}, "notes_on_the_results": {"notes": ["Where the gap without exact exchange is narrow or closed, as it is here, HSE06's electronic permittivity can be far off."]}, "run_times": {"this_property": ["HSE06 single point (20 atoms, 36 k-points, spin-polarised): 7.6 min on 16 vCPUs (Intel Xeon).", "HSE06 DFPT permittivity and Born charges with their ground state (20 atoms, 36 k-points, further k-points of its own for the field's response, spin-polarised): 10 min on 32 vCPUs (AMD EPYC).", "Together these used 7.6 vCPU-hours."]}}